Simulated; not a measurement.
{"material": "amorphous Al₅₇B₄₃ oxide", "nominal_atomic_percent": {"Al": 22.8, "B": 17.2, "O": 60.0}, "how_its_cells_were_made": "The learned potential PET-MAD-S 1.6 cooled 6 melts of about 100 atoms (starting temperature 3300 to 3700 K) at 90 to 100 K/ps, with its pressure corrected to DFT's, to 45% of their starting temperature, and then to 300 K in a few ps. VASP, in r²SCAN+rVV10 without spin, then relaxed each glass's atoms and volume at 0 K. Springs kept the hot anions from pairing. So fast a quench leaves more disorder than a real glass has, and the composition may really crystallise or unmix.", "cell": "Number 1 of 6. One cell's values scatter about the glass's.", "atoms_in_the_cell": {"Al": 23, "B": 17, "O": 60}, "structure": {"method": "A learned potential's quench, last relaxed in r²SCAN+rVV10 by our DFT code.", "cubic_cell_side_angstrom": 10.202, "positions_angstrom": {"Al": [[2.99, 4.02, 8.88], [8.19, 1.15, 1.4], [4.91, 4.39, 5.95], [6.25, 0.86, 9.07], [2.43, 7.29, 8.27], [10.2, 5.33, 4.82], [8.99, 0.55, 8.43], [8.84, 2.99, 3.5], [1.93, 0.01, 6.64], [6.02, 1.34, 3.02], [0.85, 9.91, 1.41], [1.78, 4.71, 6.68], [4.77, 9.5, 4.66], [0.66, 7.2, 2.34], [5.77, 9.08, 1.5], [7.98, 7.97, 3.92], [7.11, 1.46, 5.9], [0.11, 3.6, 0.4], [2.75, 4.57, 1.37], [8.84, 5.35, 2.2], [0.11, 2.14, 5.64], [3.0, 5.84, 4.04], [3.32, 8.4, 2.43]], "B": [[0.66, 2.46, 8.37], [1.17, 6.06, 0.32], [2.57, 1.15, 4.72], [4.4, 8.68, 9.83], [6.5, 5.94, 7.7], [8.42, 5.14, 8.87], [5.07, 2.47, 7.33], [1.46, 2.43, 2.99], [4.75, 3.84, 3.28], [0.79, 7.57, 6.21], [6.09, 7.21, 5.76], [4.42, 2.66, 0.03], [0.1, 8.3, 9.63], [9.68, 9.4, 5.14], [2.53, 0.84, 9.52], [7.27, 7.1, 9.54], [6.96, 6.99, 1.69]], "O": [[5.69, 5.96, 6.56], [0.51, 2.15, 9.68], [8.44, 6.43, 9.44], [3.24, 2.08, 9.72], [5.4, 9.64, 9.87], [6.6, 7.84, 2.72], [6.8, 0.17, 1.89], [7.2, 5.7, 1.69], [2.23, 6.41, 1.26], [6.34, 7.02, 8.54], [9.27, 4.22, 9.22], [7.96, 0.95, 9.83], [0.28, 0.14, 5.71], [8.85, 4.74, 3.91], [2.46, 1.53, 3.42], [0.97, 7.13, 9.36], [5.47, 4.35, 4.3], [7.51, 0.61, 7.43], [10.06, 8.08, 5.38], [4.85, 2.61, 2.73], [7.52, 2.21, 2.72], [9.18, 7.11, 2.99], [1.59, 8.76, 2.6], [1.77, 8.28, 6.86], [5.97, 2.84, 6.34], [3.17, 10.16, 5.19], [4.06, 4.06, 0.18], [3.7, 4.7, 2.84], [5.02, 1.25, 7.83], [1.62, 3.35, 7.92], [1.24, 5.99, 3.71], [2.23, 0.48, 8.26], [3.7, 8.27, 8.79], [9.82, 0.8, 1.79], [4.29, 3.6, 7.6], [4.57, 9.67, 2.87], [6.97, 7.77, 0.51], [5.64, 2.18, 10.19], [10.17, 8.48, 0.76], [9.19, 3.65, 1.72], [0.69, 6.22, 6.33], [5.99, 0.66, 4.71], [2.24, 0.1, 0.42], [1.64, 3.23, 1.9], [10.2, 5.94, 1.12], [1.57, 4.69, 10.09], [5.26, 8.23, 5.74], [0.47, 3.94, 5.76], [7.39, 4.95, 7.92], [10.03, 1.8, 7.5], [3.17, 4.89, 5.53], [3.66, 7.39, 3.78], [7.33, 7.1, 5.28], [8.57, 9.55, 4.41], [9.83, 9.15, 8.68], [8.54, 2.21, 5.19], [4.29, 8.12, 0.93], [1.98, 1.76, 5.78], [0.34, 2.44, 3.77], [2.74, 5.61, 7.99]]}}, "density": {"method": "The volume that VASP's r²SCAN+rVV10 gave after the learned potential's quench.", "known_error": "It was 4% from the measured density (root mean square) in 45 oxide glasses and dense films.", "g_per_cm3": 2.76}, "thermal_conductivity": {"method": "Calculated by the harmonic theory of Allen and Feldman, in r²SCAN+rVV10 without spin, by our plane-wave PAW DFT code. That relaxed the cell's atoms again at its volume, to 0.003 eV/Å, and found its force constants by perturbation theory, at 500 eV and Γ. They were interpolated to 4×4×4 wavevectors, with the long-ranged forces of the Born charges. A mode's diffusivity sums its couplings to the others by the heat flux, and we gave that sum's delta function a Gaussian's standard deviation of 1.7 meV, which is four spacings of the lower half of the modes. The modes have Bose–Einstein statistics, and the structure is frozen at every temperature. Anharmonicity, the long free paths of sound waves, any electrons' heat and a film's interfaces are left out.", "known_error": "It usually reads low, and it failed its check on films. For about 55 bulk oxide glasses at room temperature, it gave a median 0.8 of the measured value, and 0.65 to 1.1 for eight in ten. About a quarter of those were measured as diffusivities, which we multiplied by our own heat capacities. For 19 oxide and nitride films the median was 0.8 too, but that range was 0.5 to 1.6, and it predicted the changes between one laboratory's films no better than assuming none. In–Zn and In–Ga–Zn oxides read 0.45 to 0.75, and no oxide of Hf or Zr could be checked. Other temperatures are nearly unchecked, and the cold values can be much lower still, as Si₃N₄'s was at 100 K.", "cautions": ["Some of these results are doubtful; see the notes after them."], "at_300_k_w_per_m_k": 1.1, "along_x_y_and_z_at_300_k_w_per_m_k": [1.05, 1.17, 1.09], "by_temperature_w_per_m_k": {"100 K": 0.487, "150 K": 0.714, "200 K": 0.884, "250 K": 1.01, "300 K": 1.1, "400 K": 1.22, "500 K": 1.3, "600 K": 1.35}, "notes_on_the_results": {"cautions": ["In this cell, some interpolated modes away from Γ are imaginary, and are left out.", "In this cell, halving or doubling the Gaussian changes the value at 100 K by 19%."]}}, "dielectric_response": {"method": "Perturbation theory in r²SCAN+rVV10 by our DFT code, on a shifted 2×2×2 mesh, with the ions' part from the harmonic modes at Γ. One soft mode can dominate that part in a cell.", "known_error": "These weren't themselves checked against measurements. In 356 oxide cells both constants were a median 2% above those of a method in VASP, whose static constant erred by about 25% against measured oxides. That one was 1.6 to 1.8 times too high for five of nine films with much La or Zr, and only 0.4 to 0.6 of the four highest measured constants, those of Nb₂O₅, SrTa₂O₆, LaLuO₃ and a bismuth borate.", "electronic_dielectric_constant": 2.61, "static_dielectric_constant": 7.04, "mean_born_charges_e": {"Al": 2.82, "B": 2.17, "O": -1.7}}, "run_times": ["r²SCAN+rVV10 relaxation, perturbation theory with a field and Allen–Feldman sums in our DFT code (100 atoms): 317 s on 16 vCPUs (AMD EPYC)."]}